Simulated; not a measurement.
{"formula": "BiCuS2", "space_group": "Pnma", "property": "point defect", "of": {"defect": "Mg on Cu's site"}, "method": {"name": "r²SCAN+rVV10 supercell at one k-point, searched from several starting structures in PBEsol, corrected for its size, and set against HSE06's band edges", "program": "VASP 6.6.1, with our DFT code for the band edges and the permittivity, and pydefect 0.10.1 for the correction", "known_error": "Twenty donors' levels were 0.15 eV from measured ones on average, but the seven deeper than 0.1 eV were 0.4 off and the worst 1.4; formation energies were 0.5 eV off for Schottky and Frenkel pairs, nearly all in halides, and a like calculation of neutral oxygen vacancies was 0.8 eV off."}, "notes": ["Charges from +1 to −1 were calculated, in a supercell of 64 atoms whose images lie 9.9 Å apart. There, at one mean-value k-point, away from Γ, VASP relaxed ten defect structures with PBEsol, and then, with r²SCAN+rVV10, the best at each charge that the defect held. A relaxation stops, often at its first step in the second functional, once it is predicted to gain under 4 meV more in the first or 8 meV in the second, and that gain is counted. One that runs out of steps may have up to 50 meV left. The size correction (after Kumagai and Oba) uses a static permittivity of 17 to 38 by axis.", "Only the nearest neighbours are listed, so longer bonds may be left out.", "The remaining notes are on the crystal's structure and ground state.", "r²SCAN+rVV10 puts Cu's and Ag's filled d levels too high, so such a compound's gap is typically 0.6 to 1.1 eV too narrow, and can close.", "With spin–orbit coupling a gap in r²SCAN+rVV10 is usually too narrow, so it needn't be nearer the real one than the gap without."], "caution": "Some of these results are doubtful; see the notes after them.", "values": {"host_band_gap_eV": 1.3, "stable_charges": [1, 0], "further_charges_may_be_stable": true, "transition_levels": [{"charges": "+1/0", "above_valence_band_eV": 1.12, "below_conduction_band_eV": 0.18}], "formation_energy_with_fermi_level_at_valence_band_top_eV": {"+1": -0.02, "0": 1.09}, "formation_energy_with_fermi_level_in_mid_gap_eV": 0.62, "growth_for_these_energies": {"favours_the_defect": "most", "chemical_potentials_from_elements_at_0_K_eV": {"Mg": -2.71, "Cu": 0.0}, "in_equilibrium_with": ["elemental Cu", "solid Bi₂MgS₄ from OQMD"]}, "unpaired_electrons": {"+1": 0, "0": 1}}, "structure": {"cell": {"a": 6.18, "b": 3.891, "c": 14.362}, "sites": [["Bi", "4c", 0.2323, 0.25, 0.0623], ["Cu", "4c", 0.2443, 0.25, 0.8285], ["S", "4c", 0.1389, 0.25, 0.4011], ["S", "4c", 0.377, 0.25, 0.6804]], "relaxed_in": "r²SCAN+rVV10", "starting_structure": "a measured one from the Crystallography Open Database"}, "ground_state": {"method": "r²SCAN+rVV10", "program": "our DFT code", "energy_above_hull_meV_per_atom": 0, "magnetic_order": "none"}, "notes_on_the_results": {"notes": ["Aligned by the mean electrostatic potential, HSE06's valence-band top lies 0.55 eV below r²SCAN+rVV10's, and its conduction-band bottom 0.03 eV above r²SCAN+rVV10's, whose gap is 0.72 eV with the supercell's settings. These values leave out spin–orbit coupling, which narrows the ground state's gap by 0.17 eV. Unless it is said below, a deep level stays put while those edges move, so its depth changes by that edge's shift.", "At a charge of 0 the electron has a wide orbital made of the band's own states, so that electron's energy is counted from the conduction-band bottom, and moves with it from r²SCAN to HSE06.", "At a charge of +1, it has 4 S at 2.37 to 2.44 Å, where Cu had 4 S at 2.27 to 2.32 Å. At a charge of 0, with one unpaired electron and 50% of the atoms' spin on eight Bi, it has 4 S at 2.38 to 2.43 Å, where Cu had 4 S at 2.27 to 2.32 Å.", "The following capture's numbers are only for information, and aren't settled, since a carrier has a wide orbital, which so small a cell confines. At a charge of 0 the defect can capture a hole from the valence-band top, which frees 1.12 eV. The atoms then move, by 1.5 amu^½ Å in mass-weighted distance, and give 0.11 eV to phonons, so the emission peaks at 1.00 eV. Of that relaxation, 0.04 eV is the correction for the cell's size, mostly for the ions' polarisation beyond it. The motion and its forces are only those within the cell. They relax too little within the cell for the phonons' energy to be told from noise, but by a classical estimate the band is 0.18 eV wide at half its height at 300 K. As it came, that energy is 29 meV, for a Huang–Rhys factor of 4.0, which is only for information. The two states' parabolas cross 2.2 eV up, which is the classical barrier to capture without light. Any error in HSE06's gap passes into these energies.", "At a charge of −1 the extra electrons spread widely from each of the search's usual starting structures that settled in PBEsol, whose conduction band lies too low. So four distorted starting structures were relaxed again at a k-point where that band lies 0.46 eV higher. None gave a settled structure with those electrons localised in the gap. A DX centre isn't ruled out.", "With the Fermi level less than 0.02 eV above the valence-band top its energy is below zero, so it would form until it had pushed the Fermi level back."]}, "run_times": {"this_property": ["Our DFT code, r²SCAN single point, 2 runs (16 atoms): 7 s (24 k-points) and 14 s (112 k-points) on 4 vCPUs (AMD EPYC).", "Our DFT code, r²SCAN single point with band energies, 2 runs (16 atoms, 80 k-points): 9 s (bands at 52 k-points) and 12 s (bands at 103 k-points) on 16 vCPUs (AMD EPYC).", "Our DFT code, r²SCAN single point with band energies, 2 runs (16 atoms): 16 s (80 k-points, bands at 22 k-points) and 18 s (64 k-points, bands at 4 k-points) on 4 vCPUs (AMD EPYC).", "Our DFT code, HSE06 single point with band energies (16 atoms, 64 k-points, bands at 5 k-points): 2.5 min on 32 vCPUs (AMD EPYC).", "Our DFT code, r²SCAN DFPT Γ-point phonons, permittivity and Born charges with their ground state (16 atoms, 80 k-points, 288-point k-mesh for the density and further k-points of its own for the field's response): 4.0 min on 16 vCPUs (AMD EPYC).", "pydefect, finite-size charge corrections, 12 runs: 2 to 4 s each on 4 vCPUs, summing to 34 s.", "Its runs, timed or not, include those on the perfect crystal, and any on an element, but not those behind its hull of competing phases."]}}